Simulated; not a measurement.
{"formula": "YAu2In", "space_group": "Fm-3m", "property": "shifts of the vibrations at Γ with pressure", "method": {"name": "harmonic modes at Γ, from force constants by perturbation theory in r²SCAN, in cells with 2% less and more volume, with the shape and atoms relaxed", "program": "The DFT code, with our own scripts for the modes and their slopes", "known_error": "In our only test on a metal, Sb, the slope was nearly twice the measured one, while in 14 insulators without moments, half of 62 measured slopes, all under 10 cm⁻¹ per GPa, were met within 0.4."}, "notes": ["A Grüneisen parameter is −d ln ν/d ln V, and a slope is that times the frequency over the bulk modulus, both at zero pressure and 0 K.", "In our tests, two codes' Grüneisen parameters differed by up to 0.15 for lines above 170 cm⁻¹, and mostly by up to 0.4 for those from 90 to 150, and none under 90 was compared. For a line near 90 cm⁻¹ that pressure softens fast, they were −5.9 and −4.4.", "In our tests on 20 non-magnetic metals in r²SCAN, 1.5 times the k-points along each axis changed the highest line's Grüneisen parameter by 3% or less in 18, and by 10 and 14% in the other two.", "The k-points can move a metal's low modes far: in our tests a denser mesh raised one by half in one metal, and made a large imaginary one real in another.", "The values leave out spin–orbit coupling."], "caution": "Some of these results are doubtful; see the notes after them.", "values": {"highest_mode_slope_cm-1_per_GPa": 3.6, "highest_mode_gruneisen_parameter": 2.5, "least_gruneisen_parameter_of_modes_from_50_cm-1": 2.5, "modes": [{"frequency_cm-1": 65, "symmetry": "T2g", "allowed_in": "Raman", "gruneisen_parameter": 3.0, "slope_cm-1_per_GPa": 2.0, "kinetic_energy_and_motion": "Au 100%"}, {"frequency_cm-1": 96, "symmetry": "T1u", "allowed_in": "infrared", "gruneisen_parameter": 3.2, "slope_cm-1_per_GPa": 3.0, "kinetic_energy_and_motion": "In 68%, Au 28%"}, {"frequency_cm-1": 147, "symmetry": "T1u", "allowed_in": "infrared", "gruneisen_parameter": 2.5, "slope_cm-1_per_GPa": 3.6, "kinetic_energy_and_motion": "Y 82%"}], "bulk_modulus_GPa": 101}, "structure": {"cell": {"a": 6.951}, "sites": [["Y", "4a", 0, 0, 0], ["Au", "8c", 0.25, 0.25, 0.25], ["In", "4b", 0.5, 0.5, 0.5]], "relaxed_in": "r²SCAN", "starting_structure": "a measured one from the Crystallography Open Database"}, "ground_state": {"method": "r²SCAN", "program": "dft", "energy_above_hull_meV_per_atom": 0, "magnetic_order": "none"}, "notes_on_the_results": {"notes": ["If it's really a metal, free electrons largely hide the infrared lines.", "A separate calculation of its harmonic spectrum, by frozen waves, found no imaginary mode at its own wavevectors."]}, "run_times": {"this_property": ["r²SCAN relaxation in a fixed cell, 3 runs (4 atoms, 14×14×14 k-mesh, 1 step): 10 to 11 s each on 4 vCPUs (AMD EPYC), summing to 31 s.", "r²SCAN DFPT Γ-point phonons with their ground state, 3 runs (4 atoms, 14×14×14 k-mesh): 2.1 to 2.9 min each on 16 vCPUs (AMD EPYC), summing to 7.2 min.", "Together these used 2.0 vCPU-hours."]}}